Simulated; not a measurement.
{"formula": "KCdCl2F", "space_group": "P2_1/m", "property": "effective masses", "method": {"name": "r²SCAN+rVV10 without spin–orbit coupling or phonons, as the bare bands' conductivity masses, averaged over each edge's carriers at 300 K", "program": "The DFT code and BoltzTraP2 26.3.1", "known_error": "We have no test on bands as narrow as its holes', whose masses depend strongly on the functional, and whose real carriers often hop as small polarons, while in our tests the electrons' masses of 12 semiconductors were 8% off HSE06's."}, "notes": ["A carrier's mass is the harmonic mean over directions.", "The distance to the next band is the least at one k-point, among the states within 0.1 eV of the edge.", "Values are capped at 50 mₑ. A heavier mass is only rough, and the interpolation's noise can make it far too light.", "Coordinates of k are in the reciprocal axes of the conventional cell.", "The remaining notes are on the crystal's structure and ground state.", "The gap of a halide in r²SCAN+rVV10 is typically 25 to 35% too narrow, by our tests."], "structure": {"cell": {"a": 7.298, "b": 3.97, "c": 8.105, "beta": 101.87}, "sites": [["K", "2e", 0.1543, 0.25, 0.3595], ["Cd", "2e", 0.3409, 0.25, 0.8228], ["Cl", "2e", 0.5934, 0.25, 0.3654], ["Cl", "2e", 0.7096, 0.25, -0.0367], ["F", "2e", 0.0612, 0.25, 0.6785]], "relaxed_in": "r²SCAN+rVV10", "starting_structure": "a calculated one from the Alexandria database"}, "values": {"electron_mass_mₑ": 0.49, "electron_masses_by_direction_mₑ": {"along b": 0.4, "at 4° from [10−1]": 0.54, "at 3° from [101]": 0.58}, "electron_density_of_states_mass_mₑ": 0.49, "effective_density_of_conduction_states_at_300_K_per_cm3": 8.6e+18, "conduction_bottom_at": "Γ", "distance_to_the_next_conduction_band_eV": 1.13, "hole_mass_mₑ": 7.2, "hole_masses_by_direction_mₑ": {"along b": 3.0, "at 2° from c": 14, "at 2° from the normal to the bc plane": "over 50"}, "hole_density_of_states_mass_mₑ": 19, "effective_density_of_valence_states_at_300_K_per_cm3": 2.1e+21, "valence_top_at": "near k = (0.44, 0.19, 0)", "distance_to_the_next_valence_band_eV": 0.03}, "ground_state": {"method": "r²SCAN+rVV10", "program": "dft", "energy_above_hull_meV_per_atom": 43, "magnetic_order": "none"}, "notes_on_the_results": {"notes": ["Holes, whose edge lies at a point near k = (0.44, 0.19, 0): 2.99 mₑ along b, 13.5 at 2° from c and 100 at 2° from the normal to the bc plane, with a harmonic mean of 7.17. Their density-of-states mass, with all bands and valleys, is 19.1 mₑ. At the edge's own wavevector, the next band lies 0.29 eV lower. Among the states within 0.1 eV of the edge, that vertical distance falls to about 0.03 eV."]}, "run_times": {"this_property": ["r²SCAN+rVV10 single point with band energies, 6 runs (10 atoms, 48 k-points): from 8 s (bands at 58 k-points) to 17 s (bands at 320 k-points) on 16 vCPUs (Intel Xeon), summing to 73 s.", "r²SCAN+rVV10 single point with band energies (10 atoms, 48 k-points, bands at 1 k-point): 9 s on 4 vCPUs (Intel Xeon).", "BoltzTraP2, band interpolation and Boltzmann transport (10 atoms, 5 bands, 638 irreducible k-points): 24 s on 4 vCPUs (AMD EPYC).", "Together these used 22 vCPU-minutes."]}}